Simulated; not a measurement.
{"formula": "PbVI4", "space_group": "C2/m", "property": "magnetic ordering temperature, exchange couplings and magnons", "method": {"name": "r²SCAN+U+rVV10 (U = 1 eV on V) fit to collinear orders' energies, with a classical Monte Carlo", "program": "The DFT code and UppASD 6.0.2", "known_error": "On oxides and fluorides with a U it was mostly too low, and came within a quarter of the measured ordering temperature for 7 of 9 in our first test but only 1 of 11 in a second, where it gave 0.1 to 2 times the measured one, and it was far too high for a ferromagnetic iodide."}, "notes": ["These values belong to the calculated collinear order, which may well not be the real one, and another order would have others.", "The couplings are from the energies of collinear orders, with the relaxed crystal held. 16 runs were made, in cells of up to 24 atoms. The k-meshes have 12 to 36 points.", "The Curie–Weiss temperature is much rougher than an ordering temperature, and can have the wrong sign where couplings compete.", "A coupling's neighbours are the number of such pairs that an atom of its first site has, on average.", "With the same couplings, quantum spins S would have mean-field and Curie–Weiss temperatures (S + 1)/S times as large as these classical ones.", "With a U the couplings and magnons may still be too strong. Classical spins order too low, which can hide that in the temperature.", "The values leave out spin–orbit coupling.", "The remaining notes are on the crystal's structure and ground state.", "In our tests on five chlorides and bromides, the gap in r²SCAN with a U was up to 1.5 eV too narrow.", "With spin–orbit coupling a gap in r²SCAN+U+rVV10 is usually too narrow, so it needn't be nearer the real one than the gap without.", "r²SCAN+U+rVV10 can choose the wrong magnetic order, or give one to a crystal that really has none."], "caution": "Some of these results are doubtful; see the notes after them.", "structure": {"cell": {"a": 16.001, "b": 4.278, "c": 7.711, "beta": 120.47}, "sites": [["Pb", "2a", 0, 0, 0], ["V", "2d", 0, 0.5, 0.5], ["I", "4i", 0.1202, 0, 0.4833], ["I", "4i", 0.3715, 0, 0.0686]], "relaxed_in": "r²SCAN+U+rVV10 (U = 1 eV on V)", "starting_structure": "a calculated one from the Alexandria database"}, "values": {"curie_temperature_K": 7.3, "mean_field_temperature_K": 32, "curie_weiss_temperature_K": 32, "model_keeps_the_order": true, "magnon_bandwidth_meV": 11, "mean_spins_with_what_they_induce_μB": {"V": 3.0}, "chief_couplings": [{"pair": "V–V", "distance_Å": 4.28, "neighbours": 2, "J_meV": 3.98}, {"pair": "V–V", "distance_Å": 8.09, "neighbours": 4, "J_meV": 0.15}, {"pair": "V–V", "distance_Å": 8.56, "neighbours": 2, "J_meV": -0.2}]}, "ground_state": {"method": "r²SCAN+U+rVV10", "program": "dft", "energy_above_hull_meV_per_atom": 33, "magnetic_order": "ferromagnetic", "kind_of_order_is_decided_in_this_method": false}, "notes_on_the_results": {"notes": ["They are fitted to E = −Σ J e·e over pairs of unit vectors, so a positive J favours parallel spins. There are 5 couplings, out to 8.6 Å, which take in those of longer bonds. Of the couplings, 2 are too small to tell from none, and taken as none. The fit misses the energies by 0.12 meV per spin, where those energies span 8.5 meV per spin. So large a misfit could hide weak couplings that matter, so the results are rough.", "All of one atom's couplings add up to: V +8.17 meV.", "In the model this order is stable against every small turn, so no spiral, canting or other order lies lower.", "In one direction its order has next to no stiffness, since its layers or chains are hardly coupled or since couplings cancel, and a lone layer or chain of such spins never quite orders. So the Monte Carlo's figure is only an estimate: the temperature at which the order spreads across the finite sample that was simulated, or across one of its layers. Whether and where the real crystal orders would depend on its anisotropy and on quantum fluctuations, which are left out.", "The magnons are from linear spin-wave theory without anisotropy, and some spins twist almost freely, at least in one direction, so no stiffness is given for the long waves.", "The remaining notes are on the crystal's structure and ground state.", "The magnetic order is undecided, since the lowest states are too close to rank with confidence.", "The gap depends on the order: in r²SCAN+U+rVV10 and on the same k-points, another state, with opposed spins and no net moment, has a gap that is 0.30 eV wider."]}, "run_times": {"this_property": ["r²SCAN+U+rVV10 single point, 14 runs (spin-polarised): from 8 s (12 atoms, 36 k-points) to 20 s (24 atoms, 12 k-points) on 16 vCPUs (Intel Xeon), summing to 3.0 min.", "r²SCAN+U+rVV10 single point, 2 runs (12 atoms, 24 k-points, spin-polarised): 22 to 31 s each on 4 vCPUs (Intel Xeon).", "UppASD, classical Heisenberg Monte Carlo temperature scan with the model's ground state and spin waves (1 spin and 4 couplings per cell, supercells of some thousands of spins): 39 s on 16 vCPUs (AMD EPYC).", "Together these used 63 vCPU-minutes."]}}